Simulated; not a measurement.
{"formula": "Ag2MgCr2O8", "space_group": "Amm2", "property": "lattice thermal conductivity", "of": {"temperature_K": 600}, "method": {"name": "the phonons' Boltzmann equation with three-phonon, four-phonon and isotope scattering, and wave-like tunnelling between branches, on forces from r²SCAN", "program": "The DFT code, phono3py 4.13 and FourPhonon 1.3, with our own scripts for the force constants", "known_error": "In our tests near 300 K, some in PBEsol, crystals that were too anharmonic for this method or had imaginary modes came out at 0.3 to 4 times the measured value."}, "notes": ["The crystal is taken as perfectly ordered, and any mixing of its elements on one kind of site, as in a solid solution, would usually lower the conductivity, and greatly if their masses differ widely.", "An element's sites are numbered in the order in which the structure lists them.", "Wavevectors q are in the reciprocal axes of the conventional cell.", "The remaining notes are on the crystal's structure and ground state.", "The gap in r²SCAN is typically 20 to 30% too narrow, by our tests."], "caution": "Some of these results are doubtful; see the notes after them.", "values": {"conductivity_W_per_m_K": null}, "structure": {"cell": {"a": 6.392, "b": 6.246, "c": 8.988}, "sites": [["Ag", "4c", 0.2611, 0, 0], ["Mg", "2a", 0, 0, 0.3453], ["Cr", "2a", 0, 0, 0.6438], ["Cr", "2b", 0.5, 0, 0.362], ["O", "4c", 0.2042, 0, 0.7488], ["O", "4c", 0.2786, 0, 0.2579], ["O", "4d", 0, 0.2089, 0.5233], ["O", "4e", 0.5, 0.2099, 0.4674]], "relaxed_in": "r²SCAN", "starting_structure": "a calculated one from the Materials Project"}, "ground_state": {"method": "r²SCAN", "program": "dft", "energy_above_hull_meV_per_atom": 91, "magnetic_order": "none"}, "notes_on_the_results": {"notes": ["The conductivity isn't settled, since at 600 K the calculated widths of its phonons are on average 21.1% of their frequencies, counting none as over 100%, and we trust this perturbation theory only up to 8%. Without four-phonon scattering, whose calculated rates are unsure once they are so high, the mean width would be 9.2%. The fitted force constants give no imaginary phonon.", "The solution itself came to 0.83 W/(m K), as a mean over directions. That and the figures below may be far off, and count as no values. In our tests, crystals that were too anharmonic mostly came out at 0.4 to 0.9 times their measured conductivities, but CuI at 4 times. The force constants were fitted to the forces in 108 randomly displaced supercells, with Born charges found by perturbation theory with r²SCAN.", "By direction, the solution came to 1.01 W/(m K) along a, 0.67 along b and 0.80 along c.", "The heat capacity is 2.74 MJ/(m³ K). In displacements as large as classical thermal motion's, the cubic forces are 23% of the harmonic ones. The strongest bonds set that figure, which says little of a loosely held atom. Over all the modes, most of which carry little heat, the phonons' widths are on average 21.1% of their frequencies, and would be 9.2% without four-phonon scattering. Four-phonon collisions make 40% of the scattering of those that carry the heat.", "Half of the heat is carried by phonons below 59 cm⁻¹, and nine tenths below 406, in a spectrum that reaches 983 and whose widest gap runs from 556 to 779. Half is carried by free paths of over 0.64 nm, in modes that hold 3.1% of the heat capacity. Half is carried by phonons that are faster than 1.7 km/s, and half by those that live longer than 0.39 ps. These medians follow whichever modes still carry the heat, so more scattering can raise them.", "By frequency, in steps of 100 cm⁻¹ from zero, the shares of the heat are 58, 9, 13, 8, 5, 1, 0 and 0%, with 5% above 800. By branch, counted from the lowest at each wavevector, the first 6 carry 13, 22, 15, 2, 2 and 1%, and the other 33 together 45%.", "These are the 8 modes with the largest shares of the heat on this mesh of 630 wavevectors, each with its number of equivalent wavevectors, its frequency, speed and lifetime, and their joint share: branch 3 at q = (0, 0, 1/5), ×2, 36 cm⁻¹, 4.7 km/s, 3.5 ps, 4.5%; branch 2 at q = (0, 1/9, 0), ×2, 10 cm⁻¹, 1.6 km/s, 21 ps, 2.4%; branch 3 at q = (0, 1/9, 0), ×2, 26 cm⁻¹, 4.3 km/s, 3.0 ps, 2.4%; branch 3 at q = (0, 1/9, 1/5), ×4, 40 cm⁻¹, 4.0 km/s, 1.3 ps, 1.9%; branch 2 at q = (0, 1/9, 1/5), ×4, 22 cm⁻¹, 2.5 km/s, 2.7 ps, 1.6%; branch 2 at q = (1/7, 0, 1/5), ×4, 23 cm⁻¹, 1.9 km/s, 3.5 ps, 1.3%; branch 2 at q = (1/7, 1/9, 1/5), ×8, 25 cm⁻¹, 2.2 km/s, 1.6 ps, 1.3%; branch 1 at q = (0, 0, 1/5), ×2, 11 cm⁻¹, 1.5 km/s, 7.8 ps, 1.0%. The modes nearest Γ also stand for the longer waves that the mesh misses, so their shares, and those of the lowest frequencies, depend on the mesh. The four-phonon rates are sampled at random, so the lifetime and share of a mode that is scattered mostly that way can be far off.", "It would be 31% higher without four-phonon scattering, the same with one isotope of each element, and the same by relaxation times, which treat every collision as resisting the flow. Tunnelling between modes gives 70% of it, or 0.58 W/(m K), which is left out of the shares of the heat above. Our own correction for the longest sound waves, which phono3py's mesh samples poorly, gives 3% of the conductivity. In grains of 100 nm, whose walls scatter every phonon, it is 0.82 W/(m K), or 99% as much. That includes 0.58 W/(m K) of tunnelling, which was calculated again with the walls' scattering added to the modes' widths. Of the heat in those grains, tunnelling aside, half is carried below 66 cm⁻¹ and nine tenths below 413, and the lowest three branches carry 48%. With tunnelling, the conductivity within such a grain is 1.01 W/(m K) along a, 0.66 along b and 0.79 along c. Tunnelling isn't calculated again for the mean values without four-phonon scattering and with one isotope of each element, but is held at 0.58 W/(m K).", "By the fitted force constants, the lowest optical mode at Γ is 53 cm⁻¹, moving the atoms mostly along a, with 52% of its kinetic energy on O (48% on O1), 29% on Cr (26% on Cr1) and 16% on Ag; and the lowest mode of the waves that double the cell, at q = (1/2, 0, 1), is 39 cm⁻¹, moving the atoms mostly along b, with 57% of its kinetic energy on Ag, 20% on O and 14% on Mg. Under 40 cm⁻¹ the fit can be off by tens of cm⁻¹, and can hide a weak instability. A mode can be low because its atoms are heavy, so these shares needn't show which atom is held most loosely.", "At 600 K its phonons are strongly damped. Heat then also shifts their frequencies, which is left out, and can change the value by a third or more. The widths and the four-phonon share may be too high, and the conductivity too low, since the crystal has stiff bonds, with phonons up to 983 cm⁻¹, and where such bonds swing, as in a molecular ion, this method can overstate four-phonon scattering.", "A separate calculation of its harmonic spectrum, by frozen waves, found no imaginary mode at its own wavevectors."]}, "run_times": {"this_property": ["Drawing of randomly displaced supercells: 2 s on 4 vCPUs (AMD EPYC).", "r²SCAN single point, 90 runs: from 6 s (52 atoms, 2×2×2 k-mesh) to 45 s (65 atoms, 18 k-points) on 16 vCPUs, summing to 22 min.", "r²SCAN single point, 22 runs (39 atoms): from 29 s (2×2×2 k-mesh) to 52 s (12 k-points) on 4 vCPUs (Intel Xeon), summing to 15 min.", "r²SCAN DFPT permittivity and Born charges with their ground state (13 atoms, 128 k-points, further k-points of its own for the field's response): 24 s on 16 vCPUs (Intel Xeon).", "phono3py and FourPhonon, phonon Boltzmann transport with three-phonon scattering and randomly sampled four-phonon processes, after a fit of force constants to given forces (13 atoms, 630 three-phonon q-points): 3.6 min on 16 vCPUs (AMD EPYC).", "Together these used 7.9 vCPU-hours."]}}